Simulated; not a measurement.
{"formula": "Ca2MnHfO6", "space_group": "P2_1/c", "property": "infrared spectrum", "method": {"name": "r²SCAN+U (U = 1.7 eV on Mn), from the harmonic vibrations at Γ and the Born charges, with those charges from Berry phases, and with the electronic permittivity in HSE06", "program": "dft", "known_error": "In our tests of r²SCAN on 200 measured infrared and Raman lines of 41 crystals, half of the frequencies were within 1.6% and nine in ten within 7%, soft ones worst, but no intensity was compared with a measurement; none of those tests was on a magnet."}, "notes": ["In our tests HSE06's electronic permittivity was 5% below the measured one in MnO, and 7 to 25% below PBEsol+U's in four oxides.", "By symmetry, the optical modes are 12Ag + 12Bg, seen in Raman spectra alone; and 17Au + 16Bu, seen in infrared spectra alone.", "Only a few kinds of bond are examined in naming a mode's motion, so it may also stretch others.", "The lines are at their harmonic, transverse frequencies. Stability away from Γ wasn't calculated. Intensities are areas, averaged over directions and for a mole of the formula as it's written. A relative one has the largest as 100, and is null where symmetry forbids the line. Brackets give the direction of the field that is absorbed. Only the main shares of the kinetic energy are given.", "The values leave out spin–orbit coupling.", "The remaining notes are on the crystal's structure and ground state.", "In our tests on oxides, the gap in r²SCAN with a U missed measured ones by 0.5 eV on average, and was about as often too wide as too narrow.", "r²SCAN+U can choose the wrong magnetic order, or give one to a crystal that really has none."], "caution": "Some of these results are doubtful; see the notes after them.", "structure": {"cell": {"a": 5.414, "b": 5.51, "c": 9.392, "beta": 124.86}, "sites": [["Ca", "4e", 0.2388, 0.0438, 0.7489], ["Mn", "2a", 0, 0, 0], ["Hf", "2d", 0.5, 0, 0.5], ["O", "4e", 0.1525, 0.2178, 0.4564], ["O", "4e", 0.2385, 0.6993, 0.4566], ["O", "4e", 0.3222, 0.0228, 0.2394]], "relaxed_in": "r²SCAN+U (U = 1.7 eV on Mn)", "starting_structure": "a calculated one from the Alexandria database"}, "values": {"infrared_active_lines": 33, "strongest_line_cm-1": 550, "its_intensity_km_per_mol": 1585, "total_intensity_km_per_mol": 12767, "highest_polar_longitudinal_frequency_cm-1": 766, "lines": [{"frequency_cm-1": 101, "symmetry": "Au (∥ b)", "relative_intensity": 0, "raman_active": false, "kinetic_energy": "Hf 70%"}, {"frequency_cm-1": 108, "symmetry": "Bu (⊥ b)", "relative_intensity": 0, "raman_active": false, "kinetic_energy": "Hf 75%"}, {"frequency_cm-1": 148, "symmetry": "Au (∥ b)", "relative_intensity": 0, "raman_active": false, "kinetic_energy": "Hf 75%"}, {"frequency_cm-1": 152, "symmetry": "Ag", "relative_intensity": null, "raman_active": true, "kinetic_energy": "O 79%, Ca 21%"}, {"frequency_cm-1": 153, "symmetry": "Au (∥ b)", "relative_intensity": 0, "raman_active": false, "kinetic_energy": "Ca 61%, Hf 22%"}, {"frequency_cm-1": 167, "symmetry": "Bu (⊥ b)", "relative_intensity": 16, "raman_active": false, "kinetic_energy": "Ca 42%, O 38%, Mn 19%"}, {"frequency_cm-1": 169, "symmetry": "Ag", "relative_intensity": null, "raman_active": true, "kinetic_energy": "Ca 91%"}, {"frequency_cm-1": 182, "symmetry": "Au (∥ b)", "relative_intensity": 3, "raman_active": false, "kinetic_energy": "Ca 63%, Mn 17%"}, {"frequency_cm-1": 183, "symmetry": "Bg", "relative_intensity": null, "raman_active": true, "kinetic_energy": "Ca 74%, O 26%"}, {"frequency_cm-1": 184, "symmetry": "Bu (⊥ b)", "relative_intensity": 6, "raman_active": false, "kinetic_energy": "Ca 67%, Hf 20%"}, {"frequency_cm-1": 195, "symmetry": "Bg", "relative_intensity": null, "raman_active": true, "kinetic_energy": "O 82%, Ca 18%"}, {"frequency_cm-1": 197, "symmetry": "Ag", "relative_intensity": null, "raman_active": true, "kinetic_energy": "Ca 88%"}, {"frequency_cm-1": 201, "symmetry": "Bg", "relative_intensity": null, "raman_active": true, "kinetic_energy": "O 95%"}, {"frequency_cm-1": 204, "symmetry": "Bu (⊥ b)", "relative_intensity": 2, "raman_active": false, "kinetic_energy": "Ca 60%, Hf 27%"}, {"frequency_cm-1": 215, "symmetry": "Au (∥ b)", "relative_intensity": 0, "raman_active": false, "kinetic_energy": "Ca 64%, Hf 22%"}, {"frequency_cm-1": 227, "symmetry": "Bg", "relative_intensity": null, "raman_active": true, "kinetic_energy": "Ca 95%"}, {"frequency_cm-1": 231, "symmetry": "Au (∥ b)", "relative_intensity": 60, "raman_active": false, "kinetic_energy": "O 56%, Mn 20%, Hf 20%"}, {"frequency_cm-1": 233, "symmetry": "Bu (⊥ b)", "relative_intensity": 80, "raman_active": false, "kinetic_energy": "O 52%, Hf 33%"}, {"frequency_cm-1": 236, "symmetry": "Bg", "relative_intensity": null, "raman_active": true, "kinetic_energy": "Ca 79%, O 21%"}, {"frequency_cm-1": 241, "symmetry": "Bu (⊥ b)", "relative_intensity": 74, "raman_active": false, "kinetic_energy": "O 50%, Hf 30%, Mn 16%"}, {"frequency_cm-1": 254, "symmetry": "Ag", "relative_intensity": null, "raman_active": true, "kinetic_energy": "Ca 78%, O 22%"}, {"frequency_cm-1": 257, "symmetry": "Au (∥ b)", "relative_intensity": 6, "raman_active": false, "kinetic_energy": "O 52%, Mn 23%"}, {"frequency_cm-1": 267, "symmetry": "Au (∥ b)", "relative_intensity": 19, "raman_active": false, "kinetic_energy": "O 66%, Ca 16%"}, {"frequency_cm-1": 280, "symmetry": "Bu (⊥ b)", "relative_intensity": 4, "raman_active": false, "kinetic_energy": "O 43%, Ca 38%"}, {"frequency_cm-1": 282, "symmetry": "Ag", "relative_intensity": null, "raman_active": true, "kinetic_energy": "O 92%"}, {"frequency_cm-1": 302, "symmetry": "Au (∥ b)", "relative_intensity": 2, "raman_active": false, "kinetic_energy": "O 82%"}, {"frequency_cm-1": 312, "symmetry": "Ag", "relative_intensity": null, "raman_active": true, "kinetic_energy": "O 90%"}, {"frequency_cm-1": 319, "symmetry": "Bu (⊥ b)", "relative_intensity": 7, "raman_active": false, "kinetic_energy": "O 84%"}, {"frequency_cm-1": 320, "symmetry": "Au (∥ b)", "relative_intensity": 8, "raman_active": false, "kinetic_energy": "O 63%, Ca 21%"}, {"frequency_cm-1": 332, "symmetry": "Bu (⊥ b)", "relative_intensity": 9, "raman_active": false, "kinetic_energy": "O 74%"}, {"frequency_cm-1": 339, "symmetry": "Bg", "relative_intensity": null, "raman_active": true, "kinetic_energy": "O 84%, Ca 16%"}, {"frequency_cm-1": 352, "symmetry": "Au (∥ b)", "relative_intensity": 13, "raman_active": false, "kinetic_energy": "O 79%"}, {"frequency_cm-1": 357, "symmetry": "Ag", "relative_intensity": null, "raman_active": true, "kinetic_energy": "O 96%"}, {"frequency_cm-1": 383, "symmetry": "Bg", "relative_intensity": null, "raman_active": true, "kinetic_energy": "O 92%"}, {"frequency_cm-1": 388, "symmetry": "Bu (⊥ b)", "relative_intensity": 0, "raman_active": false, "kinetic_energy": "O 86%"}, {"frequency_cm-1": 404, "symmetry": "Au (∥ b)", "relative_intensity": 58, "raman_active": false, "kinetic_energy": "Mn 72%, O 24%"}, {"frequency_cm-1": 411, "symmetry": "Bu (⊥ b)", "relative_intensity": 70, "raman_active": false, "kinetic_energy": "Mn 66%, O 31%", "motion": "stretches Mn–O"}, {"frequency_cm-1": 413, "symmetry": "Bu (⊥ b)", "relative_intensity": 82, "raman_active": false, "kinetic_energy": "Mn 62%, O 34%"}, {"frequency_cm-1": 444, "symmetry": "Bg", "relative_intensity": null, "raman_active": true, "kinetic_energy": "O 99%"}, {"frequency_cm-1": 449, "symmetry": "Bu (⊥ b)", "relative_intensity": 2, "raman_active": false, "kinetic_energy": "O 49%, Mn 41%"}, {"frequency_cm-1": 450, "symmetry": "Ag", "relative_intensity": null, "raman_active": true, "kinetic_energy": "O 100%"}, {"frequency_cm-1": 456, "symmetry": "Ag", "relative_intensity": null, "raman_active": true, "kinetic_energy": "O 100%"}, {"frequency_cm-1": 456, "symmetry": "Au (∥ b)", "relative_intensity": 5, "raman_active": false, "kinetic_energy": "O 52%, Mn 40%"}, {"frequency_cm-1": 482, "symmetry": "Bg", "relative_intensity": null, "raman_active": true, "kinetic_energy": "O 99%"}, {"frequency_cm-1": 495, "symmetry": "Au (∥ b)", "relative_intensity": 3, "raman_active": false, "kinetic_energy": "O 86%"}, {"frequency_cm-1": 522, "symmetry": "Bu (⊥ b)", "relative_intensity": 0, "raman_active": false, "kinetic_energy": "O 95%", "motion": "stretches Mn–O"}, {"frequency_cm-1": 537, "symmetry": "Au (∥ b)", "relative_intensity": 29, "raman_active": false, "kinetic_energy": "O 80%, Mn 20%", "motion": "stretches Mn–O"}, {"frequency_cm-1": 539, "symmetry": "Au (∥ b)", "relative_intensity": 60, "raman_active": false, "kinetic_energy": "O 93%", "motion": "stretches Mn–O"}, {"frequency_cm-1": 543, "symmetry": "Au (∥ b)", "relative_intensity": 7, "raman_active": false, "kinetic_energy": "O 95%", "motion": "stretches Mn–O"}, {"frequency_cm-1": 550, "symmetry": "Bu (⊥ b)", "relative_intensity": 100, "raman_active": false, "kinetic_energy": "O 98%", "motion": "stretches Mn–O"}, {"frequency_cm-1": 559, "symmetry": "Bu (⊥ b)", "relative_intensity": 79, "raman_active": false, "kinetic_energy": "O 98%", "motion": "stretches Mn–O"}, {"frequency_cm-1": 598, "symmetry": "Bg", "relative_intensity": null, "raman_active": true, "kinetic_energy": "O 100%", "motion": "stretches Mn–O"}, {"frequency_cm-1": 603, "symmetry": "Ag", "relative_intensity": null, "raman_active": true, "kinetic_energy": "O 100%", "motion": "stretches Mn–O"}, {"frequency_cm-1": 605, "symmetry": "Ag", "relative_intensity": null, "raman_active": true, "kinetic_energy": "O 100%", "motion": "stretches Mn–O"}, {"frequency_cm-1": 743, "symmetry": "Bg", "relative_intensity": null, "raman_active": true, "kinetic_energy": "O 98%", "motion": "stretches Mn–O"}, {"frequency_cm-1": 767, "symmetry": "Bg", "relative_intensity": null, "raman_active": true, "kinetic_energy": "O 100%", "motion": "stretches Mn–O"}, {"frequency_cm-1": 792, "symmetry": "Ag", "relative_intensity": null, "raman_active": true, "kinetic_energy": "O 100%", "motion": "stretches Mn–O"}]}, "ground_state": {"method": "r²SCAN+U", "program": "dft", "energy_above_hull_meV_per_atom": 5, "magnetic_order": "antiferromagnetic"}, "notes_on_the_results": {"notes": ["The second strongest line, at 413 cm⁻¹, is 82% as strong as the strongest, so a small error could make them change places.", "The Born charges, as means over directions and each element's atoms, are 2.44 for Ca, 4.79 for Mn, 6.37 for Hf and −2.67 for O. A line's dipole needn't follow from the mean Born charges, since their principal values run from −4.67 to −1.56 for O.", "The remaining notes are on the crystal's structure and ground state.", "In rougher runs, whose k-points may differ, another magnetic order lies only 0.9 meV per Mn above the one that is given, and has a gap in r²SCAN+U that is about 0.3 eV wider."]}, "run_times": {"this_property": ["r²SCAN+U finite-difference Γ-point phonons with their ground state (20 atoms, 72 k-points, spin-polarised): 8.7 min on 16 vCPUs (AMD EPYC).", "r²SCAN+U single point with Berry-phase polarisation, 31 runs (20 atoms, 144 k-points, spin-polarised): 27 to 49 s each on 16 vCPUs (AMD EPYC), summing to 20 min.", "HSE06 single point (20 atoms, 24 k-points, spin-polarised): 36 s on 16 vCPUs (AMD EPYC).", "HSE06 DFPT permittivity and Born charges with their ground state (20 atoms, 24 k-points, further k-points of its own for the field's response, spin-polarised): 19 min on 32 vCPUs (AMD EPYC).", "Together these used 18 vCPU-hours."]}}